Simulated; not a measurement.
{"formula": "Co2PdSe4", "space_group": "C2/m", "property": "plasma frequency and Fermi velocity", "method": {"name": "r²SCAN", "program": "The DFT code and BoltzTraP2 26.3.1", "known_error": "In our tests on 28 metals, its plasma frequencies missed the measured ones by 13% in the median and were mostly too high, most of all in the magnets Fe and FeSn, at 1.7 and 2.6 times the measured."}, "notes": ["BoltzTraP2 interpolated the bands from 3349 irreducible k-points. The sums over the Fermi surface are at 300 K, without spin–orbit coupling. The plasma frequency is Drude's, unscreened. All electrons are taken to have one mean free path λ, which isn't calculated. Correlations that make electrons heavier are left out."], "caution": "The crystal's structure or ground state is in some doubt; see the notes after the results.", "structure": {"cell": {"a": 12.763, "b": 3.562, "c": 6.139, "beta": 117.26}, "sites": [["Co", "4i", 0.2594, 0, 0.2766], ["Pd", "2a", 0, 0, 0], ["Se", "4i", 0.1347, 0, 0.469], ["Se", "4i", 0.3525, 0, 0.0116]], "relaxed_in": "r²SCAN", "starting_structure": "a calculated one from the Alexandria database"}, "values": {"plasma_frequency_eV": 3.26, "rms_fermi_velocity_1e5_m_per_s": 3.74, "resistivity_times_mean_free_path_1e-16_ohm_m2": 18.9, "lowest_plasma_frequency_eV": 2.28, "highest_plasma_frequency_eV": 3.78, "resistivity_times_mean_free_path_along_best_axis_1e-16_ohm_m2": 15.0, "resistivity_times_mean_free_path_along_worst_axis_1e-16_ohm_m2": 35.3}, "ground_state": {"method": "r²SCAN", "program": "dft", "energy_above_hull_meV_per_atom": 52, "magnetic_order": "none"}, "notes_on_the_results": {"notes": ["The plasma frequency is 3.78 eV at 14° from a, 3.53 along b and 2.28 at 14° from the normal to the ab plane, with a root mean square of 3.26. On their own k-mesh, these sums have 0.52 states per eV and atom at the Fermi level.", "The resistivity times λ is 15.0 × 10⁻¹⁶ Ω m² at 13° from the normal to the bc plane, 15.6 along b and 35.3 at 13° from c, with a harmonic mean of 18.9.", "The remaining notes are on the crystal's structure and ground state.", "Another structure of this formula, one from Alexandria in space group Fd-3m, lies 44 meV per atom below the crystal."]}, "run_times": {"this_property": ["r²SCAN single point with band energies, 8 runs (7 atoms, 384 k-points): from 10 s (bands at 176 k-points) to 47 s (bands at 1,675 k-points) on 16 vCPUs, summing to 3.1 min.", "BoltzTraP2, band interpolation and Boltzmann transport, 3 runs (7 atoms): from 2 s (4 bands, 176 irreducible k-points) to 10 s (5 bands, 1,334 irreducible k-points) on 4 vCPUs (Intel Xeon), summing to 17 s.", "BoltzTraP2, band interpolation and Boltzmann transport (7 atoms, 5 bands, 3,349 irreducible k-points): 23 s on 32 vCPUs (AMD EPYC).", "Together these used 63 vCPU-minutes."]}}